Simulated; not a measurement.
{"formula": "WSe2", "space_group": "P6_3/mmc", "property": "a U for most anions' p and metals' d shells, and the gap", "method": {"name": "ACBN0, starting from the crystal as relaxed in r²SCAN+rVV10", "program": "Octopus 16.4; Quantum ESPRESSO 7.5", "run_in": "PBEsol+U by ACBN0", "as_run": ["Octopus calculated a U, less its J, for each shell below, from its own orbitals and occupations by ACBN0, self-consistently in PBEsol, without spin or spin–orbit coupling and with no atom moved."], "by_quantity": ["band gap: PBEsol with ACBN0's U's"], "in_general": "ACBN0 gives most anions' p shells and most metals' filled or filling d shells a U, from their Hartree–Fock energy, self-consistently in PBEsol without spin–orbit coupling. Its orbitals aren't orthogonalised, which can change gaps by 1 eV. A magnet starts from its ground state's order, and its orbitals' states aren't searched. On 67 crystals, four magnetic, our tests missed measured gaps by 0.5 eV on average, and by up to 2.4. Octopus calculates the U's and the bands, and Quantum ESPRESSO checks the gap with the same U's. Our own scripts read the gaps from them."}, "notes": ["Octopus calculated a U, less its J, for each shell below, from its own orbitals and occupations by ACBN0, self-consistently in PBEsol, without spin or spin–orbit coupling and with no atom moved.", "Hubbard U: W 5d 2.13 and Se 4p 3.85 eV. No other shell gets one. A state counts towards a U by its share on that shell, so the U is smaller, often by half, where the shell's band mixes with another.", "The band edges were sought on the k-mesh, and at the ground state's own edges and nearest valleys."], "values": {"band_gap_by_ACBN0_in_eV": 1.0, "mean_U_of_the_most_electronegative_anion's_p_shell_by_ACBN0_in_eV": 3.8}, "structure": {"cell": {"a": 3.3, "c": 13.149}, "sites": [["W", "2c", "1/3", "2/3", 0.25], ["Se", "4f", "1/3", "2/3", 0.6233]], "relaxed_in": "r²SCAN+rVV10", "starting_structure": "a measured one from the Crystallography Open Database"}, "notes_on_the_results": {"notes": ["Band gap: those U's give 1.00 eV (Quantum ESPRESSO, which checks it, gives 1.02 eV). It is indirect, and the least direct one is 1.52 eV. In plain PBEsol, on the same structure, the gap is 0.97 eV."]}, "run_times": {"this_calculation": ["Octopus, PBEsol ACBN0 self-consistent DFT+U ground state with a second run without U (6 atoms, 32 k-points, 20×20×78 real-space grid): 6.7 min on 16 vCPUs (Intel Xeon)."]}}